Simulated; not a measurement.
{"title": "A matched pair for the selective deposition of HfO₂: Hf(NEtMe)₄, with aniline as the inhibitor, on W(110) and on SiO₂", "precursor": "Hf(NEtMe)₄ [tetrakis(ethylmethylamido)hafnium]", "inhibitor": "aniline", "co-reactant": "H₂O [water]", "series": ["Selective deposition: each precursor, after aniline, on two surfaces. The first is bare W(110), and the second is amorphous SiO₂ with 4.1 OH per nm²", "Selective deposition: Hf(NEtMe)₄ [tetrakis(ethylmethylamido)hafnium], after each inhibitor, on two surfaces. The first is bare W(110), and the second is amorphous SiO₂ with 4.1 OH per nm²"], "method": "Plane-wave PAW DFT, on periodic slabs. Learned potentials quenched any glass and proposed the poses and paths, and r²SCAN+rVV10 refined the lowest, so it gives the structures, bond lengths and charges. The other functionals' energies are single points on those structures, with hybrids only where the slab has a gap. A lower pose or path may exist, and only a few sorts of first reaction were searched. On a layer those were up to three sorts at what is left of the surface, and one attack on the inhibitor.", "known_errors": "Such calculations failed our test of whether they predict a measured selectivity. A kinetic rule, which we fixed beforehand, turned their energies into a call of growth on one surface, on the other, or with no selectivity. It was right for 22 of 50 published cases (44%), where always saying “no selectivity” is right for 25. Of the 25 selective cases it got 6 and had 3 backwards, and it called 9 of the other 25 selective. Where all the functionals agreed it was right for 19 of 38. On 24 further cases it got 11, as does that same guess. This tests the slabs, the energies and that rule together, and says nothing of any one energy's accuracy. The simpler comparisons of rates that are given here weren't tested themselves, and neither they nor the methods' agreement should be read as a forecast of whether or where a film grows. Each surface is one small, ideal patch, which is taken to stay as it is. A rate is that of the most reactive site that was found, however scarce, so a face with few such sites can seem as reactive as one with many. Steps, grain boundaries, dirt, later reactions, the precursor's decomposition in the gas and the growth of nuclei are left out, so a ratio of first steps' rates isn't a film's selectivity. This method's transition states missed our check against measurements: r²SCAN+rVV10 put 18 of 19, mostly of small molecules on silicon and metals, lower against the gas than experiments do, and was off by 0.38 eV on average (76% of their mean size, or 3.7 decades in a rate at 250 °C), and rev-vdW-DF2 by 0.30 eV (59%). A second check judged r²SCAN+rVV10's mean errors by pass marks that we fixed beforehand. Its measurements are mostly of small molecules, and its desorptions mostly of weakly bound ones, near 200 K. The 55 free-energy barriers to desorption from metals were 22% off, mostly too high, which passes, but is no better than guessing one value for all (rev-vdW-DF2 was 30% off, mostly too low, and misses). Without Au and Ag r²SCAN+rVV10's error is 32%, which would miss. The 31 on bare oxides and graphite were 18% off, which passes (rev-vdW-DF2 was 29% off, and misses). The 20 prefactors of desorption were 1.5 decades off, mostly too high, which only just passes, but is no better than guessing one value for all. The 16 free-energy barriers to a first reaction on metals were 26% off, mostly too low, which misses (rev-vdW-DF2 was 26% off, mostly too low, and misses). The 14 free-energy barriers to a layer's decomposition on metals were 51% off, mostly too high, which misses, and is no better than guessing one value for all (rev-vdW-DF2 was 50% off, and misses). The worst was four times too high, in a perfect layer that left its fragments no free site, and 3 more layers gave no value. The 10 chances that a precursor reacts at a collision were 4.2 decades off, too high in 8, which misses, and is no better than guessing one value for all (rev-vdW-DF2 was 4.0 decades off, too high in 8, and misses). About half of those references are our estimates from the dose that saturates a face, whereas the calculation is for its best site. The 12 chances that H₂ or CH₄ reacts at a collision with a metal were 1.6 decades off, too high in 12, which passes (rev-vdW-DF2 was 1.0 decades off, too high in 10, and passes). The 43 full layers' densities were 27% off, which misses. On metals the outcome was right for 42 of 43 molecules that react on heating, and 18 of 27 that leave whole, which misses. Another 5 of its slowest cases hadn't ended. No rate was checked for a precursor of Mo, Ru or Hf, on a native oxide, or for any precursor on a layer. The SiO₂ slab isn't in its lowest form. The values here count from the slab as it was prepared, unless they say otherwise.", "definitions": "Energies are electronic ones, in eV, with no zero-point term. A binding energy, a top and a reaction energy count from the surface and the molecule apart, and are negative where they lie lower. A reaction's top is its highest saddle, or what stands in for one, and its products may lie higher still. Its barrier is that top above the whole molecule's bound state, as it's given. No barrier was searched between that state and the gas or a path's start, so the desorption barrier is taken as the binding's size. A reaction's values are those of the site where its path was followed, and its product may lie lower at another. A table of the fastest reaction's rates takes each method's own fastest at each temperature. But on a layer each reaction's way in from the gas was followed too, and gives the top where it's the harder step. A layer's loss counts from the intact layer, with any co-reactant apart. It's that of one of the better-held molecules, so a weaker one may go sooner, and the last ones later. A method that has no value for it is given r²SCAN+rVV10's in the fates. Those and the uptakes are a freshly dosed layer's, before any co-reactant. A star marks what is bound to the surface, and ·H a molecule or ligand that has taken up a hydrogen.", "rates": {"about": "Rates are by transition-state theory, from each named method's energies on r²SCAN+rVV10's structures, with a value for each temperature. The spread is the range of the methods' logarithms. rev-vdW-DF2 and optB88-vdW are close kin, so their agreement shows little. Gases are ideal, with their translation, rigid rotation, symmetry number and spin. Calculated vibrations are r²SCAN+rVV10's harmonic ones, of the whole molecule and of the surface's light atoms that it engages. A small imaginary one counts as real, and any under 50 cm⁻¹ is raised to that. Estimated vibrations come from a rule of ours, which turns a gas's rigid motions into soft vibrations and is fitted to calculated ones, so their prefactors are only typical ones. On 919 calculated states, most of them outside that fit, it misses the free energy's thermal part by 12% on average (about 13-fold in a rate at 280 °C), and by far more with bulky ligands, so it's shifted to match a like calculated state where there is one. For a bulky precursor that is bonded or reacting on an insulator's layer, that shift instead comes from fits of ours to how tightly its structure is held, made on about 4,000 calculated states. With each face left out in turn, they miss those states' thermal part by 5% on average (about threefold in a rate at 250 °C). They're less sure in the most crowded states, and at a top that is no saddle. On a conductor's layer the same fits are used, and are less sure, since they were made on insulators. They're corrected there by half of their mean miss on the clean face, for that precursor or else for others. Every site is taken to cover 0.2 nm², to match the calculated one, to ignore its neighbours and to trap each molecule that strikes it while it's empty. Desorption follows from that by detailed balance. “At once” marks a constant over kT/h, about 10¹³ s⁻¹, where this theory fails and no spread is given. A reaction's rate is how fast an unreacted site is converted for good, if that were its only reaction. A product can fall back until its by-product leaves, or until a further step uses it up, which is assumed to take a second. Only the time that a site spends unreacted is counted, so a rate can exceed that step's. A reaction with no barrier, whose product lies below the bound molecule, is taken straight from the gas, with no wait as that molecule, so its rate is an upper limit. A layer's group that leaves as a molecule counts as lost only once it's in the gas. An H atom that splits off an arriving molecule on a metal is assumed not to return. The rate includes the wait for a molecule, so it can't exceed the collisions, and methods that all reach that limit may still differ on the barrier. Tunnelling, other conformers and a weakly bound molecule's free gliding are left out, so the spread isn't the whole error. These are single steps on an ideal face, and not rates of growth.", "celsius": [150, 250, 350], "pressures_Pa": {"precursor": 10, "inhibitor": 100, "co-reactant": 100}}, "surfaces": {"W(110)": {"is": "bare W(110)", "work_function_eV": {"r²SCAN+rVV10": 4.99}}, "SiO₂": {"is": "amorphous SiO₂ with 4.1 OH per nm²", "note": "This is one patch of 1.5 nm² of one glass, whose sites differ from each other and from other patches'. It has strained small rings, and hollows about 5 Å deep.", "slab's_band_edges_from_the_vacuum_eV": {"r²SCAN+rVV10": {"highest_filled": -8.15, "lowest_empty": -1.93}, "HSE06-D3(BJ)": {"highest_filled": -9.09, "lowest_empty": -1.75}}}}, "precursor_on_the_clean_surfaces": {"W(110)": {"cell": "1.13 nm², 64 atoms before the gas, 3×3 k-points and 510 eV", "doubts": ["Some of these results are doubtful; see the notes after them."], "whole_molecule": {"held_by": "3 bonds between its Hf and the face's W and 3 bonds between its N and the face's W", "shortest_distances_Å": {"its Hf to the face's W": 3.0, "its N to the face's W": 2.31}, "its_most_stretched_bond": "Hf–N, by 7%", "bader_charge_of_the_bound_molecule_e": -0.41, "binding_energy_eV": {"r²SCAN+rVV10": -3.84, "rev-vdW-DF2": -3.23, "optB88-vdW": -3.2, "spread": "0.64 eV (17%)"}, "vibrations": "calculated", "desorption": {"log10_prefactor_per_second_at_250_C": 23.9, "log10_rate_constant_per_second": {"r²SCAN+rVV10": [-21.7, -12.9, -7.0], "rev-vdW-DF2": [-14.5, -7.1, -2.2], "optB88-vdW": [-14.1, -6.8, -1.9], "spread": [7.6, 6.1, 5.1]}}}, "fastest_reaction_by_r²SCAN+rVV10_at_250_C": {"equation": "Hf(NEtMe)₄ → C₁₂H₃₁HfN₄* + H*, by C–H scission", "doubts": ["Some of these results are doubtful; see the notes after them."], "sort": "scission of one of its C–H bonds", "lengths_at_its_top_Å": {"C–H, parting": 1.49}, "bader_charge_of_the_gas's_atoms_at_its_end_e": -1.27, "barrier_eV": {"r²SCAN+rVV10": 0.43, "rev-vdW-DF2": 0.41, "optB88-vdW": 0.48, "spread": "0.07 eV (16%)"}, "top_eV": {"r²SCAN+rVV10": -3.41, "rev-vdW-DF2": -2.83, "optB88-vdW": -2.72, "spread": "0.69 eV (20%)"}, "reaction_energy_eV": {"r²SCAN+rVV10": -4.76, "rev-vdW-DF2": -4.0, "optB88-vdW": -3.85, "spread": "0.91 eV (19%)"}, "vibrations": "calculated", "log10_prefactor_per_second_at_250_C": 12.9, "notes_on_the_results": {"doubts": ["On its path the molecule comes near its periodic image, so the values include that contact."]}}, "log10_rate_of_the_fastest_reaction_per_site_per_second": {"r²SCAN+rVV10": [4.1, 4.1, 4.0], "rev-vdW-DF2": [4.1, 4.1, 4.0], "optB88-vdW": [4.1, 4.1, 4.0], "spread": [0.0, 0.0, 0.0]}, "other_reactions": [{"equation": "Hf(NEtMe)₄ → Hf(NEtMe)₃* + NEtMe*", "doubts": ["Some of these results are doubtful; see the notes after them."], "r²SCAN+rVV10": {"reaction_energy_eV": -3.97}, "notes_on_the_results": {"doubts": ["At 250 °C its product mostly falls back.", "On its path the molecule comes near its periodic image, so the values include that contact.", "Its reaction energy is that of a lower form of the product, to which no way was calculated."]}}], "notes_on_the_results": {"doubts": ["The bound molecule comes within 2.4 Å of its periodic image, so its energy includes that contact."]}}, "SiO₂": {"cell": "1.45 nm², 101 atoms before the gas, 1×1 k-points and 540 eV", "whole_molecule": {"held_by": "1 bond between its N and the face's Si, 1 bond between its Hf and the face's O and 1 hydrogen bond between its N and the face's H", "shortest_distances_Å": {"its N to the face's Si": 1.88, "its Hf to the face's O": 2.26, "its N to the face's H": 1.71}, "its_most_stretched_bond": "Hf–N, by 10%", "bader_charge_of_the_bound_molecule_e": 0.15, "binding_energy_eV": {"r²SCAN+rVV10": -1.71, "rev-vdW-DF2": -1.52, "optB88-vdW": -1.96, "HSE06-D3(BJ)": -1.72, "ωB97M-V": -1.78, "spread": "0.44 eV (26%)"}, "vibrations": "calculated", "desorption": {"log10_prefactor_per_second_at_250_C": 22.7, "log10_rate_constant_per_second": {"r²SCAN+rVV10": [4.2, 7.7, 10.1], "rev-vdW-DF2": [6.4, 9.5, 11.6], "optB88-vdW": [1.2, 5.3, 8.1], "HSE06-D3(BJ)": [4.0, 7.6, 10.0], "ωB97M-V": [3.2, 7.0, 9.5], "spread": [5.2, 4.2, 3.5]}}}, "fastest_reaction_by_r²SCAN+rVV10_at_250_C": {"equation": "O–H* + Hf(NEtMe)₄ → O–Hf(NEtMe)₃* + HNEtMe, with further changes of bonds", "doubts": ["Some of these results are doubtful; see the notes after them."], "sort": "exchange of its NEtMe with the face's O–H", "reaction_energy_with_the_by_product_in_the_gas_eV": {"r²SCAN+rVV10": -2.05, "rev-vdW-DF2": -2.0, "optB88-vdW": -2.23, "HSE06-D3(BJ)": -2.17, "ωB97M-V": -2.01, "spread": "0.23 eV (11%)"}, "desorption_barrier_of_the_by_product_eV": {"r²SCAN+rVV10": 1.4, "rev-vdW-DF2": 1.27, "optB88-vdW": 1.49, "HSE06-D3(BJ)": 1.35, "ωB97M-V": 1.51, "spread": "0.24 eV (17%)"}, "vibrations": "calculated", "notes_on_the_results": {"doubts": ["No barrier was found on the path to its product, so its rate is an upper limit.", "Bonds other than its own changed too, and the energies include that."]}}, "log10_rate_of_the_fastest_reaction_per_site_per_second": {"r²SCAN+rVV10": [4.1, 4.1, 4.0], "rev-vdW-DF2": [4.1, 4.1, 4.0], "optB88-vdW": [4.1, 4.1, 4.0], "HSE06-D3(BJ)": [4.1, 4.1, 4.0], "ωB97M-V": [4.1, 4.1, 4.0], "spread": [0.0, 0.0, 0.0]}}}, "inhibitor_on_the_clean_surfaces": {"W(110)": {"cell": "1.13 nm², 64 atoms before the gas, 3×3 k-points and 510 eV", "whole_molecule": {"held_by": "10 bonds between its C and the face's W and 1 bond between its N and the face's W", "shortest_distances_Å": {"its C to the face's W": 2.19, "its N to the face's W": 2.28}, "its_most_stretched_bond": "C–C, by 6%", "bader_charge_of_the_bound_molecule_e": -1.12, "binding_energy_eV": {"r²SCAN+rVV10": -3.68, "rev-vdW-DF2": -3.2, "optB88-vdW": -2.91, "spread": "0.77 eV (21%)"}, "vibrations": "calculated", "desorption": {"log10_prefactor_per_second_at_250_C": 19.5, "log10_rate_constant_per_second": {"r²SCAN+rVV10": [-24.6, -16.1, -10.4], "rev-vdW-DF2": [-18.8, -11.5, -6.5], "optB88-vdW": [-15.3, -8.7, -4.2], "spread": [9.3, 7.4, 6.2]}}}, "fastest_reaction_by_r²SCAN+rVV10_at_250_C": {"equation": "aniline → NHPh* + H*, by N–H scission", "doubts": ["Some of these results are doubtful; see the notes after them."], "sort": "scission of its N–H bond", "lengths_at_its_top_Å": {"N–H, parting": 1.38}, "bader_charge_of_the_gas's_atoms_at_its_end_e": -1.82, "barrier_eV": {"r²SCAN+rVV10": 0.92, "rev-vdW-DF2": 0.89, "optB88-vdW": 0.91, "spread": "0.03 eV (3%)"}, "reaction_energy_eV": {"r²SCAN+rVV10": -3.94, "rev-vdW-DF2": -3.4, "optB88-vdW": -3.14, "spread": "0.80 eV (20%)"}, "vibrations": "calculated", "log10_prefactor_per_second_at_250_C": 13.5, "notes_on_the_results": {"doubts": ["By r²SCAN+rVV10 at 250 °C its H could return within a second, so its rate holds only if that H is carried off.", "Its reaction energy is that of a lower form of the product, to which no way was calculated."]}}, "log10_rate_of_the_fastest_reaction_per_site_per_second": {"r²SCAN+rVV10": [4.4, 5.3, 5.3], "rev-vdW-DF2": [4.8, 5.3, 5.3], "optB88-vdW": [4.5, 5.3, 5.3], "spread": [0.4, 0.0, 0.0]}, "other_reactions": [{"equation": "aniline → C₆H₆N* + H*, by C–H scission", "r²SCAN+rVV10": {"reaction_energy_eV": -3.82}}]}, "SiO₂": {"cell": "1.45 nm², 101 atoms before the gas, 1×1 k-points and 540 eV", "whole_molecule": {"held_by": "1 hydrogen bond between its N and the face's H", "shortest_distances_Å": {"its N to the face's H": 1.73}, "bader_charge_of_the_bound_molecule_e": 0.11, "binding_energy_eV": {"r²SCAN+rVV10": -1.13, "rev-vdW-DF2": -1.03, "optB88-vdW": -1.3, "HSE06-D3(BJ)": -1.16, "ωB97M-V": -1.17, "spread": "0.27 eV (24%)"}, "vibrations": "calculated", "desorption": {"log10_prefactor_per_second_at_250_C": 17.4, "log10_rate_constant_per_second": {"r²SCAN+rVV10": [5.1, 7.5, 9.0], "rev-vdW-DF2": [6.3, 8.5, 9.9], "optB88-vdW": [3.1, 5.8, 7.7], "HSE06-D3(BJ)": [4.7, 7.2, 8.8], "ωB97M-V": [4.7, 7.1, 8.7], "spread": [3.2, 2.7, 2.2]}}}, "fastest_reaction_by_r²SCAN+rVV10_at_250_C": {"equation": "OH* + aniline → NHPh* + H₂O", "doubts": ["Some of these results are doubtful; see the notes after them."], "sort": "condensation of its N–H with the face's O–H group", "lengths_at_its_top_Å": {"N–H, parting": 1.34, "O–H, parting": 1.34, "Si–N, forming": 1.85, "H–O, forming": 1.18}, "barrier_eV": {"r²SCAN+rVV10": 1.66, "rev-vdW-DF2": 1.54, "optB88-vdW": 1.68, "HSE06-D3(BJ)": 1.67, "ωB97M-V": 1.8, "spread": "0.26 eV (16%)"}, "desorption_barrier_of_the_by_product_eV": {"r²SCAN+rVV10": 0.5, "rev-vdW-DF2": 0.38, "optB88-vdW": 0.46, "HSE06-D3(BJ)": 0.39, "ωB97M-V": 0.47, "spread": "0.12 eV (24%)"}, "vibrations": "calculated", "log10_prefactor_per_second_at_250_C": 11.8, "notes_on_the_results": {"doubts": ["An approximate top stands in for its transition state, so its rate is rough.", "Its top is a saddle that a separate search of ours found, and wasn't converged again here."]}}, "log10_rate_of_the_fastest_reaction_per_site_per_second": {"r²SCAN+rVV10": [-6.4, -4.9, -4.1], "rev-vdW-DF2": [-5.8, -4.7, -4.0], "optB88-vdW": [-6.5, -3.6, -3.0], "HSE06-D3(BJ)": [-6.5, -4.7, -4.0], "ωB97M-V": [-8.1, -5.9, -5.0], "spread": [2.3, 2.3, 2.0]}, "other_reactions": [{"equation": "aniline → NHPh* + H*, by N–H scission, opening one of the face's Si–O bonds", "r²SCAN+rVV10": {"reaction_energy_eV": -0.46}, "notes_on_the_results": {"doubts": ["At 250 °C its product mostly falls back."]}}]}}, "inhibitor_layers": {"W(110)": {"form": "a layer of C₆H₆N from aniline, held by N–W and C–W bonds (aniline → C₆H₆N* + ½ H₂)", "molecules_in_the_cell": 4, "molecules_per_nm2": 2.7, "height_Å": 3.5, "bonds_to_the_face": {"N–W": {"for_each_molecule": 2.0, "mean_Å": 2.21}, "C–W": {"for_each_molecule": 6.0, "mean_Å": 2.4}}, "share_of_the_face_hidden_from_above": 0.9, "widest_opening_from_above_Å": 1.9, "widest_opening_with_one_missing_Å": 4.2, "energy_of_adding_the_first_eV": {"r²SCAN+rVV10": -3.16, "rev-vdW-DF2": -2.84, "optB88-vdW": -2.62, "spread": "0.54 eV (17%)"}, "loss_by_H₂O": {"equation": "C₆H₆N* + H₂O → aniline + OH*", "doubts": ["Some of these results are doubtful; see the notes after them."], "note": "In r²SCAN+rVV10 its top is crossed far faster than this, and the rate is set by the escape of what leaves.", "vibrations": "calculated", "notes_on_the_results": {"doubts": ["The layer is crowded, in that its weakest molecule gains 1.6 eV less than a lone one in r²SCAN+rVV10. Any one molecule's loss can relieve that, so a fast loss may only thin the layer."]}}}, "SiO₂": {"form": "a layer of C₆H₆N from aniline, held by N–Si bonds, in place of some of the face's OH (aniline + OH* → C₆H₆N* + H₂O)", "molecules_in_the_cell": 5, "molecules_per_nm2": 3.4, "height_Å": 3.9, "bonds_to_the_face": {"N–Si": {"mean_Å": 1.7}}, "hydrogen_bonds": {"the face's O–H to its N": {"for_each_molecule": 0.2, "mean_Å": 1.78}, "its N–H to the face's O": {"for_each_molecule": 0.2, "mean_Å": 2.17}}, "share_of_the_face_hidden_from_above": 0.81, "widest_opening_from_above_Å": 3.2, "widest_opening_with_one_missing_Å": 4.3, "energy_of_adding_the_first_eV": {"r²SCAN+rVV10": 0.11, "rev-vdW-DF2": 0.12, "optB88-vdW": -0.07, "HSE06-D3(BJ)": -0.05, "ωB97M-V": 0.0, "spread": "0.19 eV (173%)"}, "notes_on_the_results": {"doubts": ["By r²SCAN+rVV10 this form wouldn't be taken up in 100 s at 100 Pa and then stay for a second, between 100 and 300 °C, so the layer may not form.", "At 200 °C, with the inhibitor at 100 Pa and what it gives off at 0.1 Pa, this layer's free energy is about 0.4 eV a cell above that of a layer of 1 molecule, by r²SCAN+rVV10 and a lone molecule's thermal terms. So it would fill only with more of the inhibitor, or less of that gas."]}}}, "precursor_on_a_full_layer": {"W(110)": {"cell": "1.48 nm², with 136 atoms in the slab and its layer, 2×2 k-points and a cutoff of 510 eV", "whole_molecule": {"held_by": "no bond or hydrogen bond, going by distances", "shortest_distances_Å": {"its H to an inhibitor's H": 2.15}, "height_of_its_Hf_above_the_undisturbed_layer's_highest_heavy_atom_Å": 2.1, "bader_charge_of_the_bound_molecule_e": -0.01, "binding_energy_eV": {"r²SCAN+rVV10": -1.03, "rev-vdW-DF2": -0.88, "optB88-vdW": -1.23, "spread": "0.35 eV (34%)"}, "vibrations": "estimated", "desorption": {"log10_prefactor_per_second_at_250_C": 20.4, "log10_rate_constant_per_second": {"r²SCAN+rVV10": [9.4, 11.6, 13.0], "rev-vdW-DF2": [11.3, "at once", "at once"], "optB88-vdW": [7.1, 9.7, 11.4], "spread": [4.2, null, null]}}}, "fastest_reaction_by_r²SCAN+rVV10_at_250_C": {"equation": "Hf(NEtMe)₄ → C₁₂H₃₁HfN₄* + H*, by C–H scission", "doubts": ["Some of these results are doubtful; see the notes after them."], "sort": "scission of one of its C–H bonds", "lengths_at_its_top_Å": {"C–H, parting": 1.79}, "barrier_eV": {"r²SCAN+rVV10": 0.95, "rev-vdW-DF2": 1.01, "optB88-vdW": 1.04, "spread": "0.09 eV (9%)"}, "reaction_energy_eV": {"r²SCAN+rVV10": -0.39, "rev-vdW-DF2": -0.14, "optB88-vdW": -0.48, "spread": "0.34 eV (87%)"}, "vibrations": "estimated", "log10_prefactor_per_second_at_250_C": 12.0, "notes_on_the_results": {"doubts": ["By r²SCAN+rVV10 at 250 °C its H could return within a second, so its rate holds only if that H is carried off.", "Its product has a HfC₁₂H₃₁N₄ with no bond to the face or the layer. Whether that would stay wasn't calculated."]}}, "log10_rate_of_the_fastest_reaction_per_site_per_second": {"r²SCAN+rVV10": [-2.3, -2.7, -3.0], "rev-vdW-DF2": [-4.9, -4.9, -4.8], "optB88-vdW": [-0.8, -1.7, -2.2], "spread": [4.1, 3.2, 2.6]}, "other_reactions": [{"equation": "[C₆H₅N]H* + Hf(NEtMe)₄ → [C₆H₅N]Hf(NEtMe)₃* + HNEtMe, where the inhibitor's group is in square brackets", "r²SCAN+rVV10": {"reaction_energy_with_the_by_product_in_the_gas_eV": -0.47}}]}, "SiO₂": "It wasn't calculated, since this layer isn't shown to stay at any of these temperatures, by any of the methods."}, "precursor_on_a_layer_with_one_molecule_missing": {"W(110)": {"cell": "1.48 nm², with 123 atoms in the slab and its layer, 2×2 k-points and a cutoff of 510 eV", "not_searched": ["No further reaction was searched, since in the learned potential the precursor reacts freely with the face itself."], "whole_molecule": {"held_by": "no bond or hydrogen bond, going by distances", "shortest_distances_Å": {"its H to the face's W": 2.96}, "height_of_its_Hf_above_the_undisturbed_layer's_highest_heavy_atom_Å": 3.5, "bader_charge_of_the_bound_molecule_e": -0.05, "binding_energy_eV": {"r²SCAN+rVV10": -1.23, "rev-vdW-DF2": -1.06, "optB88-vdW": -1.4, "spread": "0.34 eV (28%)"}, "vibrations": "estimated", "desorption": {"log10_prefactor_per_second_at_250_C": 20.4, "log10_rate_constant_per_second": {"r²SCAN+rVV10": [7.1, 9.7, 11.4], "rev-vdW-DF2": [9.2, 11.3, 12.8], "optB88-vdW": [5.1, 8.0, 10.0], "spread": [4.1, 3.3, 2.8]}}}, "fastest_reaction_by_r²SCAN+rVV10_at_250_C": {"equation": "Hf(NEtMe)₄ → C₁₂H₃₁HfN₄* + H*, by C–H scission", "doubts": ["Some of these results are doubtful; see the notes after them."], "sort": "scission of one of its C–H bonds", "lengths_at_its_top_Å": {"C–H, parting": 1.54}, "barrier_eV": {"r²SCAN+rVV10": 0.54, "rev-vdW-DF2": 0.57, "optB88-vdW": 0.66, "spread": "0.12 eV (22%)"}, "top_eV": {"r²SCAN+rVV10": -0.7, "rev-vdW-DF2": -0.49, "optB88-vdW": -0.74, "spread": "0.25 eV (36%)"}, "reaction_energy_eV": {"r²SCAN+rVV10": -1.77, "rev-vdW-DF2": -1.4, "optB88-vdW": -1.58, "spread": "0.37 eV (21%)"}, "vibrations": "estimated", "log10_prefactor_per_second_at_250_C": 13.5, "notes_on_the_results": {"doubts": ["By r²SCAN+rVV10 at 250 °C its H could return within a second, so its rate holds only if that H is carried off.", "Its saddle wasn't followed down to the reactants and the products."]}}, "log10_rate_of_the_fastest_reaction_per_site_per_second": {"r²SCAN+rVV10": [4.1, 3.9, 3.2], "rev-vdW-DF2": [3.7, 2.5, 1.6], "optB88-vdW": [4.1, 4.0, 3.5], "spread": [0.4, 1.5, 1.9]}}, "SiO₂": "It wasn't calculated, since this layer isn't shown to stay at any of these temperatures, by any of the methods."}, "comparison": {"about": "These are calculated steps on ideal slabs, and no forecast of whether or where a film grows, even where the methods agree. A rule that we built on such steps called 22 of 50 published cases of selective deposition rightly (44%), where always saying “no selectivity” gets 25. What follows comes from the same states as the rates above. The precursor's uptake is how often an empty site gains it for at least a second. Where the bound molecule stays that long, every collision is assumed to count, less any that a calculated saddle before that state turns back. Otherwise it's the collisions times the chance of its likeliest reaction that leaves its central atom there. It has a range where a product can fall back or carry that atom off, or where the whole molecule, if it ignored its neighbours, would fill most sites but leaves within a second, as the further step that uses that state up takes a second or no time. Where r²SCAN+rVV10 has a by-product leave within that second, its calculated exit is the further step, and gives no range. By our own criterion the inhibitor stays where a lone molecule takes the layer's form within 100 s at 100 Pa, and then can't return to the gas within a second. A form that loses an H to a metal, or an acidic one to a bare metallic nitride's N or a metal's adsorbed O (whose hop to the metal is assumed), stays instead unless it's over 0.2 eV uphill in free energy, with that H adsorbed or gone as H₂ at 0.1 Pa, and always where we lack the H's energy. The layer is then taken to be complete, unless heat removes one of its molecules, or takes one over the top of a scission on a metal (other than a β hydrogen's), within a second, which may only thin it, and the precursor then has no rate. Nor has it where a form that wouldn't last crosses such a top, or loses one of two fragments other than H, sooner than it returns to the gas. Otherwise, where no form stays the surface is taken to be clean, though a few molecules may still break there, and where only another form does, whose layer wasn't calculated, the precursor has no rate. A layer is full by our own cut-off on what a further molecule gains, and a missing molecule's site is as it was before the inhibitor came. Further bonds, cross-links and reactions of a molecule's leftover ligands are left out, and only a few sorts of loss were searched. A form that has given off a by-product is assumed not to return, though on a hydroxylated oxide it might, by taking a neighbouring OH's proton.", "the_inhibitor's_fate": {"W(110)": {"note": "These leave out its decomposition, which has no calculated rate.", "r²SCAN+rVV10": ["stays unless it decomposes", "stays unless it decomposes", "stays unless it decomposes"], "rev-vdW-DF2": ["stays unless it decomposes", "stays unless it decomposes", "stays unless it decomposes"], "optB88-vdW": ["stays unless it decomposes", "stays unless it decomposes", "stays unless it decomposes"]}, "SiO₂": {"r²SCAN+rVV10": ["reacts too slowly to stay", "reacts too slowly to stay", "reacts too slowly to stay"], "rev-vdW-DF2": ["reacts too slowly to stay", "reacts too slowly to stay", "reacts too slowly to stay"], "optB88-vdW": ["reacts too slowly to stay", "reacts too slowly to stay", "reacts too slowly to stay"], "HSE06-D3(BJ)": ["reacts too slowly to stay", "reacts too slowly to stay", "reacts too slowly to stay"], "ωB97M-V": ["reacts too slowly to stay", "reacts too slowly to stay", "reacts too slowly to stay"]}}, "log10_of_the_precursor's_uptake_on_W(110)_over_that_on_SiO₂": {"without the inhibitor": {"r²SCAN+rVV10": [0.0, 0.0, 0.0], "rev-vdW-DF2": [0.0, 0.0, 0.0], "optB88-vdW": [0.0, 0.0, 0.0], "spread": [0.0, 0.0, 0.0]}}, "at_250_C": {"the inhibitor": "By r²SCAN+rVV10, on W(110) the inhibitor stays unless it decomposes, and on SiO₂ it reacts too slowly to stay. On W(110) no rate is given for the layer's loss by heat. On SiO₂ the inhibitor would react in about 10^4.9 s, so a longer dose or a slightly lower barrier would leave some of it. On SiO₂ the inhibitor's own barrier is rough, as its top is no saddle.", "without the inhibitor": "By r²SCAN+rVV10, on W(110) the precursor binds by 3.8 eV and stays, and is assumed to be taken up at every collision, which is an upper limit, as any barrier on its way in is left out. On SiO₂ the precursor is taken up by reacting (O–H* + Hf(NEtMe)₄ → O–Hf(NEtMe)₃* + HNEtMe, with further changes of bonds), at about 10^4 s⁻¹. On SiO₂ DFT didn't search for a barrier on the way to that path's start, so the rate may be too high. Its calculated uptake is within tenfold on the two by all 3 methods. It's over 1 s⁻¹ on both by all 3 methods."}}, "run_times": {"about": "Measured hours of all the calculations that this pair draws on, most of which other records share. A card is a GPU.", "programs": ["dft", "dft", "PET-MAD-S 1.6.0", "dft-python", "simple-dftd3 1.7"], "r²SCAN+rVV10": {"core_hours": 1485.02}, "rev-vdW-DF2": {"core_hours": 122.06}, "optB88-vdW": {"core_hours": 147.88}, "HSE06-D3(BJ)": {"core_hours": 3.68, "card_hours": 0.11}, "ωB97M-V": {"core_hours": 11.86, "card_hours": 0.2}, "searches, and other runs": {"core_hours": 503.63, "card_hours": 0.23}}}